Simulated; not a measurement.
{"fragment": "Cp", "formula": "C5H5", "covered_by": "Si*, 18 in the cell, or 16.1 a nm²", "abbreviations": {"Cp": "cyclopentadienyl, C5H5"}, "face": "CoSi₂(111)", "about": "Part of a network of reactions for the thermal atomic layer deposition of CoSi2 on itself. The slab was cut from the crystal at rev-vdW-DF2's lattice (a = 5.349 Å), and is 10.7 Å thick, with its lowest 50% of atoms held and Si outermost. In rev-vdW-DF2 it had the lowest surface energy of 18 endings of 9 low-index faces that aren't polar, each in its smallest cell, at chemical potentials midway between those of the film's equilibria with its two neighbouring solids. In rev-vdW-DF2's tests of this slab with Cl, CO and an adatom, a finer k-mesh than the energies' moved an energy of adsorption by up to 0.02 eV (1.6%), a wider cell (where the site was the same) by 0.01 eV (1.2%), and more held layers by 0.09 eV (7.5%), where the percentages are of those energies' mean size.", "method": "Plane-wave PAW DFT in our DFT code. rev-vdW-DF2 made the structures and vibrations, from starts that learned potentials proposed, and r²SCAN+rVV10, optB88-vdW and RPBE are single points on those structures. optB88-vdW is close kin to rev-vdW-DF2, so their agreement shows little. RPBE has no dispersion, so it binds large fragments too weakly, to the slab and to each other. A star marks what is adsorbed. Energies are electronic, with no zero-point energy unless they say so. PET-MAD ran with D3 dispersion. The slab is Co36Si72, with its lowest 54 atoms held, in a cell of 1.12 nm² by 30 Å, with a dipole correction. Its k-mesh is 2×2 shifted for structures and 3×3 shifted for energies, which are extrapolated from a Gaussian smearing of 0.2 eV. Each energy had a search for lower electronic states. rev-vdW-DF2's also tested for a magnet, and the other methods have spin only where it found one. In a bond or a structure the slab's atoms are marked (s) and the layer's (l), and z is from the slab's highest atom under the layer alone. Atoms count as bonded within 1.22 times the sum of their covalent radii plus 0.1 Å, and hollows of different stacking aren't told apart. Wavenumbers are with the slab held still, so by the reduced mass the stretch of a bond to one of its atoms is too low, by up to about half where that atom is much the lighter. The layer is held still too, so the stretch of a heavy atom's bond to one of its light atoms can be several times too low. The layer serves as the surface. Its atoms stay near their places in the lowest arrangement found in which all touch the slab, and none of the slab's moves by over about 1.8 Å. Each energy is taken against that layer alone. Whatever the equation names is added to the whole layer. Whether such a layer would form, or last at a process's temperature, isn't tested here.", "the_layer_alone_in_rev-vdW-DF2": {"copies_by_their_bonds": {"Si to 1 Si": 9, "Si to 1 Co and 3 Si": 9}, "contacts_of_bonding_length_between_copies": {"Si–Si": 27}}, "known_errors": ["Against 9 binding energies of H, O and small molecules on Ru, Rh and Ir, derived from measurements, the mean absolute error was 0.33 eV (29% of the mean size) in rev-vdW-DF2, 0.49 (43%) in r²SCAN+rVV10, 0.33 (29%) in optB88-vdW and 0.29 (25%) in RPBE. In rev-vdW-DF2, all of them were too strong. RPBE's error is mostly that of NH₃ and two alkanes, which it binds too weakly or not at all. In rev-vdW-DF2, 7 differences between them of over 0.2 eV (0.61 on average) were 25% off, and 100% had the right sign. So rev-vdW-DF2 missed our pass mark (0.2 eV and 25%, with differences under 50% off and 85% right in sign). Trends between faces are barely tested. No measured case had a halogen, a precursor or a large ligand, or was on Mo or a compound.", "That check is of clean faces. Among spectators only two values were checked, water's binding among O on Ru and CO's barrier to burning among O on Rh (with 0.44 of a layer, against the measured 0.5), and the mean absolute error was 0.18 eV (20% of the mean size) in rev-vdW-DF2, 0.33 (37%) in r²SCAN+rVV10, 0.18 (21%) in optB88-vdW and 0.27 (30%) in RPBE. These are too few for a pass.", "A lower arrangement may exist. A fragment that is no step's reactant has seldom had such a start.", "Of 161 random states and tops on covered faces, a search twice as long from another seed found one lower by over 0.1 eV for 29 (18%), by 1.12 eV at most, and only a higher one for 25. It found one for 1 of the 2 that had none.", "In 14 random cases with no spin in the narrower cells, VASP's r²SCAN+rVV10 gave the saddles' heights over their two ends within 0.008 eV of this program's on average (1.0% of their mean size), and 0.04 eV at worst."], "search": "The learned potential PET-MAD relaxed 112 starts, and then 96 changes to the lowest. Another learned potential relaxed the lowest again, with more starts. DFT relaxed 3 of the proposed structures.", "reaction": "5 CH4(g) → (Cp)* + 7.5 H2(g)", "its_energy_eV": {"covered": {"rev-vdW-DF2": 5.12, "r²SCAN+rVV10": 5.62, "optB88-vdW": 5.07, "RPBE": 6.6, "range": "1.53 eV, 27% of their mean size (0.55 eV without RPBE)", "signs": "agree"}, "clean": {"rev-vdW-DF2": 5.4, "r²SCAN+rVV10": 5.9, "optB88-vdW": 5.47, "RPBE": 6.96}}, "rise_from_the_clean_face_eV": {"rev-vdW-DF2": -0.28, "r²SCAN+rVV10": -0.28, "optB88-vdW": -0.39, "RPBE": -0.36, "range": "0.11 eV, 34% of their mean size (0.11 eV without RPBE)", "signs": "agree"}, "in_rev-vdW-DF2": {"bonded": "C to 1 Si (×3)", "bonded_on_the_clean_face": "C to 1 Si; C to 1 Co and 1 Si (×2)", "bonds_to_the_slab_Å": {"C1–Si(l)": [1.98], "C7–Si(l)": [1.98], "C9–Si(l)": [2.0]}, "own_bonds_Å": {"C1–C3": 1.5, "C3–C5": 1.35, "C5–C7": 1.5, "C1–C9": 1.57, "C7–C9": 1.57}, "bader_charge_e": -1.55, "bader_charges_e": {"C1": -0.54, "C3": -0.05, "C5": -0.05, "C7": -0.54, "C9": -0.55}, "work_function_eV": {"the_layer_alone": 5.13, "with_it": 4.38}, "structure_Å": "C1 0.00 0.00 4.29; H2 -0.87 -0.50 4.74; C3 0.55 1.14 5.08; H4 -0.07 1.92 5.52; C5 1.90 1.14 5.08; H6 2.53 1.92 5.52; C7 2.46 0.00 4.29; H8 3.33 -0.49 4.75; C9 1.23 -0.96 4.15; H10 1.23 -1.61 5.05; Si(l) -0.60 0.69 2.54; Si(l) 3.07 0.70 2.54; Si(l) 1.23 -2.19 2.58"}, "run_times": ["a search for a fragment's layers with the learned potential PET-MAD (134 atoms): 4,875 s on 16 vCPUs (AMD EPYC).", "anneals by molecular dynamics, and relaxations with a learned potential, and not DFT (126 atoms): 145 s on one shared H100.", "relaxations with a learned potential, and not DFT, 2 runs (126 to 136 atoms): 2 to 25 s each on one shared H100.", "rev-vdW-DF2 relaxation of a slab in our DFT code, 6 runs (126 to 136 atoms): 55 to 205 s each on 16 vCPUs (AMD EPYC, Intel Xeon).", "rev-vdW-DF2 single point on a slab in our DFT code, with a search for lower electronic states, 4 runs (126 to 136 atoms): 33 to 470 s each on 16 vCPUs (AMD EPYC, Intel Xeon).", "a search for a fragment's poses with the learned potential PET-MAD (136 atoms): 916 s on 16 vCPUs (Intel Xeon).", "r²SCAN+rVV10 single point on a slab in our DFT code, with a search for lower electronic states, 2 runs (126 to 136 atoms): 220 to 284 s each on 16 vCPUs (AMD EPYC, Intel Xeon).", "optB88-vdW single point on a slab in our DFT code, with a search for lower electronic states, 2 runs (126 to 136 atoms): 64 to 93 s each on 16 vCPUs (AMD EPYC).", "RPBE single point on a slab in our DFT code, with a search for lower electronic states, 2 runs (126 to 136 atoms): 44 to 60 s each on 16 vCPUs (AMD EPYC).", "rev-vdW-DF2 force constants of an adsorbate by finite differences in our DFT code, 2 runs (136 atoms): 547 to 798 s each on 16 vCPUs (AMD EPYC)."]}